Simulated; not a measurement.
{"formula": "SmSbTe", "space_group": "P4/nmm", "property": "orbital make-up of the electronic states", "method": {"name": "r²SCAN+rVV10, with Löwdin's projections of the states", "program": "our DFT code", "known_error": "In our tests on 61 crystals, our DFT code and VASP agreed within 0.05 eV on a centre and 1 point on a share nine times in ten, but another choice of orbitals often changes a share by 10 to 60% of itself, and typically moves a centre by 0.1 eV, or by 0.3 for an early metal's d and 0.7 for a metal's p."}, "notes": ["Our DFT code projects the states on free atoms' orbitals, made orthogonal by Löwdin's method, and our own script averages over energy, so counts and shares are approximate.", "A shell's centre is the mean energy of the middle 80% of its filled states, over all its element's atoms, and its marks are the means around their 10% and 90% points. Its count includes its share of the bonds, so a formally empty shell has one too.", "Energies are from the Fermi level, and states are counted down to −17 eV. A shell may have gaps between its marks, so its centre is a mean and needn't be a level. Weight in a distant band can pull a mark far out, and the centre too.", "Densities of states are of both spins, and are converged to about 5%, except beside narrow peaks and in dips. Those at the Fermi level are averaged over about 0.1 eV, so beside a steep edge they take in its tail.", "The rest of the states lies in shells that aren't named, such as most elements' outer s, or in no orbital, as between the atoms. Most metals' empty p shells aren't projected on, so their neighbours' counts and shares take in part of that weight.", "The d shell of Sm is wide enough to take in part of the neighbours' states, so its weight in the filled states and at the Fermi level can be too high.", "These states are calculated without spin–orbit coupling, which would split Sb 5p and Te 5p.", "The remaining notes are on the crystal's structure and ground state.", "Sm is calculated as trivalent, with its 4f electrons held in the core, so their moment and levels are left out. Its PAW file is pslibrary's, regenerated with an added f projector that was set by agreement with VASP.", "Sm's empty 4f level may really lie below the conduction band, and narrow the gap.", "The ground state's values with spin–orbit coupling are our DFT code's without it, plus the changes that VASP finds in r²SCAN, since our DFT code can't add it with our PAW files that hold 4f electrons in the core."], "caution": "Some of these results are doubtful; see the notes after them.", "structure": {"origin_choice": 2, "cell": {"a": 4.285, "c": 9.423}, "sites": [["Sm", "2c", 0.25, 0.25, 0.2758], ["Sb", "2a", 0.75, 0.25, 0], ["Te", "2c", 0.25, 0.25, 0.6234]], "relaxed_in": "r²SCAN+rVV10", "starting_structure": "a calculated one from the Materials Project"}, "values": {"filled_shells": {"Sm 5d": {"electrons_per_atom": 2.1, "centre_eV": null, "lower_mark_eV": null, "upper_mark_eV": -0.8}, "Sb 5s": {"electrons_per_atom": 1.7, "centre_eV": -9.16, "lower_mark_eV": -11.4, "upper_mark_eV": -4.2}, "Sb 5p": {"electrons_per_atom": 3.4, "centre_eV": -2.78, "lower_mark_eV": null, "upper_mark_eV": -0.8}, "Te 5s": {"electrons_per_atom": 1.7, "centre_eV": -10.7, "lower_mark_eV": -11.3, "upper_mark_eV": -9.8}, "Te 5p": {"electrons_per_atom": 4.5, "centre_eV": -2.3, "lower_mark_eV": -3.9, "upper_mark_eV": -0.8}}, "states_at_the_fermi_level_per_eV_per_atom": 0.19, "mean_states_per_eV_per_atom_in_ranges_from_the_fermi_level": {"−1.5 to 0 eV": 0.61, "−0.3 to 0 eV": 0.32, "0 to 0.3 eV": 0.073, "0 to 1.5 eV": 0.15}, "shares_at_the_fermi_level_percent": {"Te 5p": 47, "Sb 5p": 33, "Sm 5d": 11, "Sb 5s": 5, "Te 5s": 1, "the rest": 4}, "states_at_the_fermi_level_per_eV_per_atom_of_its_element": {"Sm 5d": 0.06, "Sb 5s": 0.026, "Sb 5p": 0.18, "Te 5s": 0.006, "Te 5p": 0.27}}, "ground_state": {"method": "r²SCAN+rVV10", "program": "our DFT code", "energy_above_hull_meV_per_atom": 0, "magnetic_order_without_4f_moments": "none"}, "notes_on_the_results": {"notes": ["Part of Sm 5d lies far down, among the s bands, which pull its lower mark down to −8.6 eV, and can pull its centre too, which comes out at −2.60 eV, so neither is given as a value.", "Part of Sb 5p lies far down, among the s bands, which pull its lower mark down to −6.9 eV, so that isn't given as a value.", "Averaged over about 0.1 eV, the curve that gives the ranges' means has 0.102 at its own Fermi level, so the figures at the Fermi level depend much on how the states are smeared and sampled.", "Within 1.5 eV of the Fermi level the density of states, per eV and atom and averaged over about 0.1 eV, is highest (0.88) at −1.15 eV. Within 1.5 eV of the Fermi level it is lowest (0.058) at +0.10 eV."]}, "run_times": {"this_property": ["Our DFT code, r²SCAN+rVV10 single point with density of states (6 atoms, 147 k-points, 1,575-point k-mesh for the density of states): 9 s on 16 vCPUs (AMD EPYC)."]}}